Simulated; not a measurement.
{"formula": "NiFe2O4", "space_group": "Imma", "property": "the gap and the moments in a hybrid functional", "method": {"name": "a hybrid functional, starting from the crystal as relaxed in r²SCAN+U (U = 2.4 eV on Ni and 2.5 eV on Fe)", "program": "dft", "settings": {"hybrid": "PBE0"}, "run_in": "PBE0", "as_run": ["The DFT code calculated the crystal as relaxed in r²SCAN+U, with no atom moved and in its magnetic order, in PBE0, which has 25% exact exchange at every range, with the rest of exchange and correlation from PBE."], "in_general": "Bands and any moments are made self-consistent in the hybrid from the ground state's magnetic order, with atoms held and without spin–orbit coupling. The less a crystal screens, the more exact exchange it needs. In our tests against 125 nonmagnetic solids' measured gaps, HSE06 was mostly nearer where PBE0 gave under 5 eV, which averaged 0.5 too wide. PBE0 was nearer above. Beyond 6.5 eV both fell short. The DFT code gives the levels and the moments, and our own scripts find the band edges among them.", "caveats": ["The real crystal is a cubic inverse spinel, with Ni and Fe mixed on the octahedral sites. This is an ordered model of it, in Imma, whose a and b axes lie at 45° to the cube's."]}, "notes": ["The DFT code calculated the crystal as relaxed in r²SCAN+U, with no atom moved and in its magnetic order, in PBE0, which has 25% exact exchange at every range, with the rest of exchange and correlation from PBE."], "structure": {"cell": {"a": 5.931, "b": 5.904, "c": 8.333}, "sites": [["Ni", "4a", 0, 0, 0], ["Fe", "4c", 0.25, 0.25, 0.25], ["Fe", "4e", 0, 0.25, 0.6211], ["O", "8h", 0, 0.0145, 0.2481], ["O", "8i", 0.2411, 0.25, 0.0095]], "relaxed_in": "r²SCAN+U (U = 2.4 eV on Ni and 2.5 eV on Fe)", "starting_structure": "a calculated one from the Materials Project"}, "values": {"band_gap_by_PBE0_in_eV": 3.36}, "notes_on_the_results": {"notes": ["Band gap (PBE0): 3.36 eV, from the top of the valence bands at Γ in the majority spin to the bottom of the conduction bands at Γ in the other. The least direct gap within one spin is 3.89 eV, at the zone-boundary point k = (0, 0, 1). r²SCAN+U's own gap is 1.70 eV, and its least direct gap within one spin is 2.35 eV. Here k is in the reciprocal axes of the conventional cell.", "Moments in PBE0: Ni 1.67 (1.64 before), Fe1 4.01 (3.96 before), Fe2 3.79 (3.73 before) μB, with a net moment of 2.00 μB per formula unit."]}, "run_times": {"this_calculation": ["PBE0 single point with band energies (14 atoms, 48 k-points, bands at 4 k-points, spin-polarised): 2.2 min on 16 vCPUs (Intel Xeon)."]}}